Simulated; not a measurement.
{"formula": "Mg2AgZn", "space_group": "Pmmm", "property": "optical response and colour of a metal", "method": {"name": "r²SCAN", "program": "dft", "known_error": "In our tests on 21 metals, its reflectance near 633 nm missed the measured one by 4 percentage points in the median, but by 19 to 28 in copper, TiN and AuAl₂, and in an earlier test by 38 in VN."}, "notes": ["The spectrum is that of independent particles, without local fields or spin–orbit coupling. The free electrons' damping isn't calculated, but taken as 0.1 eV. The transitions between bands are smeared by 0.1 eV, and their lifetimes, which would smooth peaks and dips, are left out.", "A reflectance is a flat surface's at normal incidence, and the colour is that of its mirror reflection in daylight. They and ε are means over polarisations. The film is free-standing and has that mean ε, and the sunlight is AM1.5G. The sphere is far smaller than the wavelength, and a value for a range is a mean over photon energy.", "r²SCAN puts the filled d bands of Ag too high, so any transitions from them begin too low, in a true metal by some tenths of an eV.", "The lowest plasmon is taken as the first energy at which ε₁ rises through zero with an ε₂ under 2, or under 5 if that zero is sharp. The strongest peak of energy loss can lie far higher. Over 8 eV ε₁ often grazes zero, so the plasmon can be many eV wide, and another zero could have counted. Its energy hasn't been tested against measurement."], "values": {"unscreened_plasma_energy_of_free_electrons_eV": 7.86, "least_unscreened_plasma_energy_over_polarisations_eV": 7.71, "polarisation_of_plasmon_and_onset": "none, as they are those of the mean ε", "lowest_plasmon_eV": 10.24, "interband_onset_eV": null, "reflectance_percent": {"450 nm": 87, "550 nm": 84, "633 nm": 86, "650 nm": 86}, "permittivity_at_633_nm": {"ε1": -32, "ε2": 16}, "interband_ε2": {"0.5 eV": 67, "0.75 eV": 40, "1 eV": 32, "1.25 eV": 45, "1.5 eV": 47, "2 eV": 14, "3 eV": 3.8, "5 eV": 1.7}, "plasmonic_quality_−ε1/ε2_at_633_nm": 2.0, "colour_CIELAB": {"L*": 94, "a*": 2, "b*": -1, "C*": 2}, "sunlight_absorbed_by_an_opaque_piece_percent": 17, "daylight_through_a_10_nm_film_percent": 20, "width_of_hyperbolic_range_eV": 0.0, "absorption_of_a_small_sphere_in_water_um2_per_um3": {"400 to 700 nm": 7.0, "700 to 1350 nm": 2.1}, "mean_interband_ε2_from_800_to_2500_nm": 44}, "structure": {"cell": {"a": 3.263, "b": 3.294, "c": 6.577}, "sites": [["Mg", "2q", 0, 0, 0.2521], ["Ag", "1f", 0.5, 0.5, 0], ["Zn", "1h", 0.5, 0.5, 0.5]], "relaxed_in": "r²SCAN", "starting_structure": "a calculated one from the Alexandria database"}, "ground_state": {"method": "r²SCAN", "program": "dft", "energy_above_hull_meV_per_atom": 31, "magnetic_order": "none"}, "notes_on_the_results": {"notes": ["The free electrons' plasma energy is 7.86 eV (7.9 along a, 8.0 along b and 7.7 along c). With the transitions between bands, the lowest plasmon lies at 10.24 eV, where the mean ε₁ rises through zero and ε₂, with the free electrons' part, is 0.88.", "Up to 8 eV, the mean ε₂ of the transitions between bands has a local peak of 50 at 1.4 eV. It is already over 1 at 0.3 eV, the lowest energy that is looked at, so no onset is given. A clear window, in which it stays under 1 just above the plasmon, is looked for only where the plasmon lies under 5 eV.", "At 633 nm, depending on the polarisation, it reflects 87% along a, 87% along b and 85% along c, a contrast of 2 points.", "The absorption of a small sphere of it in water has no strong, clear peak between 0.5 and 5 eV, but rises to 297 μm² per μm³ by 5 eV. The sphere's plasmon needs ε₁ near −3.5 and a small ε₂.", "The remaining notes are on the crystal's structure and ground state.", "The crystal's structure is within 0.1 Å of space group P4/mmm."]}, "run_times": {"this_property": ["r²SCAN single point with independent-particle optics (4 atoms, 880 k-points, 440-point k-mesh for the optics, 49 bands, k·p interpolation between the k-points): 37 s on 4 vCPUs (AMD EPYC)."]}}